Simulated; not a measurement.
{"step": "CHC(O)O* → CO2* + CH*", "face": "Cu(111)", "about": "Part of a network of reactions for the thermal atomic layer deposition of Cu on itself. The slab was cut from the crystal at rev-vdW-DF2's lattice (a = 3.608 Å), and is 6.2 Å thick, with its lowest 50% of atoms held. In rev-vdW-DF2's tests of this slab with Cl, CO and an adatom, a finer k-mesh than the energies' moved an energy of adsorption by up to 0.02 eV (1.4%), a wider cell (where the site was the same) by 0.03 eV (2.2%), and more held layers by 0.04 eV (3.0%), where the percentages are of those energies' mean size.", "method": "Plane-wave PAW DFT in our DFT code. rev-vdW-DF2 made the structures and vibrations, from starts that learned potentials proposed, and r²SCAN+rVV10, optB88-vdW and RPBE are single points on those structures. optB88-vdW is close kin to rev-vdW-DF2, so their agreement shows little, and RPBE has no dispersion, so it binds large fragments too weakly. A star marks what is adsorbed. Each fragment is alone in its cell on a clean face, where a film that grows is crowded and rough. Energies are electronic, with no zero-point energy unless they say so. The slab is Cu64, with its lowest 32 atoms held, in a cell of 0.90 nm² by 22.5 Å, with a dipole correction. Its k-mesh is 2×2 shifted for structures and 4×4 shifted for energies, which are extrapolated from a Gaussian smearing of 0.2 eV. Each energy had a search for lower electronic states. rev-vdW-DF2's also tested for a magnet, and the other methods have spin only where it found one. Wavenumbers are with the slab held still, so by the reduced mass the stretch of a bond to one of its atoms is too low, by up to about half where that atom is much the lighter. Reactants and products are each at their lowest found, and apart, from runs that aren't among those timed here. Atoms count as bonded within 1.22 times the sum of their covalent radii plus 0.1 Å, and hollows of different stacking aren't told apart.", "search": "The learned potential PET-MAD began 18 scans and 40 guesses with the bonds half made, and refined the lowest, which it also tried at 24 other places. Another learned potential climbed from 32 copies of the lowest tops. DFT tried 3 of the lowest paths, and a lower one may exist. Moves between sites and conformers are taken to be faster than the step. One calculator jumped between all these structures, which is the likely cause of any warning on its trajectory's energy.", "known_errors": ["Against 15 barriers of small molecules on Ru, Rh, Ir and NiAl, derived from measurements (three are those of functionals that match molecular beams, one of them RPBE), the mean absolute error was 0.41 eV (46% of the mean size) in rev-vdW-DF2, 0.50 (55%) in r²SCAN+rVV10, 0.35 (39%) in optB88-vdW and 0.16 (18%) in RPBE. On average rev-vdW-DF2 put the 7 from the gas 0.56 eV (77%) too low, the 5 splittings on the surface 0.29 eV (31%) too low and the 3 recombinations 0.28 eV (22%) too high. In rev-vdW-DF2, 29 differences between them of over 0.2 eV (0.87 on average) were 58% off, and 86% had the right sign. So rev-vdW-DF2 missed our pass mark (0.2 eV and 25%, with differences under 50% off and 85% right in sign). RPBE met it. Trends between faces are barely tested. No measured case had a halogen, a precursor or a large ligand, or was on Mo or a silicide.", "A random 162 steps were searched again on PET-MAD alone, about three times as hard and from another seed. In rev-vdW-DF2 its top was over 0.1 eV lower (about 14% of a typical barrier) in 24, and that much higher in 11. Only 10 of the lower ones were converged saddles that lead to the products, and those were at most 0.5 eV lower.", "As a test of the program alone, VASP made r²SCAN+rVV10 single points on the same structures for 1099 steps of smaller fragments without spin. Its barriers differed from our DFT code's by a mean 0.004 eV (0.6% of their mean size), and by at most 0.03."], "outcome": "The top is a saddle that was converged on DFT's forces, with a negative curvature along its mode. DFT relaxations from its two sides gave the structures before and after it. Those could stop at 0.05 eV/Å, so either may be a shelf and no true minimum.", "top_above_the_reactants_eV": {"rev-vdW-DF2": 0.75, "r²SCAN+rVV10": 0.87, "optB88-vdW": 0.73, "RPBE": 0.6, "range": "0.27 eV, 37% of their mean size (0.14 eV without RPBE)"}, "reaction_energy_eV": {"rev-vdW-DF2": 0.04, "r²SCAN+rVV10": 0.25, "optB88-vdW": 0.0, "RPBE": -0.48, "range": "0.73 eV, 379% of their mean size (0.25 eV without RPBE)", "signs": "differ, but only by RPBE's"}, "rates": {"about": "By transition-state theory, at kT/h over the highest in free energy of the top and the two sides, with no tunnelling, diffusion or count of equivalent paths. Where two fragments meet, a constant is per site, and is to be multiplied by both coverages. The adsorbate's atoms vibrate harmonically on a rigid slab, with imaginary modes and those under 50 cm⁻¹ raised to that, which understates the entropy of what is loosely bound.", "°C": [200, 300, 400], "forward": {"rev-vdW-DF2_zero_point_change_to_the_top_eV": -0.06, "rev-vdW-DF2_prefactor_over_the_top_at_300_°C_per_s": "1.9e+13", "log10_rate_constant_per_s": {"rev-vdW-DF2": [5.8, 7.2, 8.2], "r²SCAN+rVV10": [4.5, 6.1, 7.2], "optB88-vdW": [6.1, 7.4, 8.3], "RPBE": [7.4, 8.5, 9.3], "range": [2.9, 2.4, 2.1], "range_without_RPBE": [1.6, 1.3, 1.1]}}, "backward": {"rev-vdW-DF2_zero_point_change_to_the_top_eV": -0.03, "rev-vdW-DF2_prefactor_over_the_top_at_300_°C_per_s": "1.6e+11", "log10_rate_constant_per_s": {"rev-vdW-DF2": [4.0, 5.2, 6.1], "r²SCAN+rVV10": [4.9, 6.0, 6.8], "optB88-vdW": [3.7, 5.0, 6.0], "RPBE": [0.0, 2.0, 3.4], "range": [4.9, 4.0, 3.4], "range_without_RPBE": [1.2, 1.0, 0.8]}}}, "in_rev-vdW-DF2": {"apart": {"CHC(O)O*": "C to 3 Cu; O to 2 Cu", "CH*": "C to 3 Cu", "CO2*": "no bond to the slab"}, "along_the_path": {"before": {"eV_against_the_top_on_the_structures_mesh": -0.61, "parting_C1–C3_Å": 1.52, "bonded": "C to 3 Cu; O to 1 Cu"}, "top": {"eV_against_the_top_on_the_structures_mesh": 0.0, "parting_C1–C3_Å": 2.14, "bonded": "C to 3 Cu; O to 1 Cu"}, "after": {"eV_against_the_top_on_the_structures_mesh": -0.68, "parting_C1–C3_Å": 3.71, "bonded": "C to 3 Cu"}}, "at_the_top": {"bonds_to_the_slab_Å": {"C1–Cu(s)": [1.93, 1.93, 1.99], "O5–Cu(s)": [2.08]}, "own_bonds_Å": {"C1–H2": 1.1, "C3–O4": 1.19, "C3–O5": 1.23}, "bader_charge_e": -0.85, "bader_charges_e": {"C1": -0.63, "H2": 0.08, "C3": 1.93, "O4": -1.08, "O5": -1.15}, "work_function_eV": {"clean": 5.02, "with_it": 5.51}, "d_band_centre_of_the_bonded_atoms_when_clean_eV": -2.44, "largest_move_of_a_slab_atom_Å": 0.11, "wavenumbers_cm-1": "345i 26 76 122 229 263 381 462 524 582 598 783 1174 1976 2965", "structure_Å": "C1 0.00 0.00 1.29; H2 -0.61 0.24 2.18; C3 1.71 -0.29 2.55; O4 1.53 0.47 3.45; O5 2.40 -1.20 2.11; Cu(s) 1.26 0.83 0.08; Cu(s) -0.08 -1.50 0.08; Cu(s) -1.33 0.79 0.04; Cu(s) 2.57 -1.48 0.05"}}, "run_times": ["a search for a fragment's poses with the learned potential PET-MAD (69 atoms): 319 s on 16 vCPUs (AMD EPYC).", "a search for a step's saddles with the learned potential PET-MAD (69 atoms): 845 s on 16 vCPUs (Intel Xeon).", "rev-vdW-DF2 search for a saddle and its ends in our DFT code, with the learned potential PET-MAD choosing the steps (69 atoms): 849 s on 16 vCPUs (AMD EPYC).", "rev-vdW-DF2 relaxation of a slab in our DFT code (64 atoms): 33 s on 16 vCPUs (AMD EPYC).", "rev-vdW-DF2 single point on a slab in our DFT code, with a search for lower electronic states, 3 runs (64 to 69 atoms): 61 to 755 s each on 16 vCPUs (AMD EPYC, Intel Xeon).", "r²SCAN+rVV10 single point on a slab in our DFT code, with a search for lower electronic states, 2 runs (64 to 69 atoms): 154 to 156 s each on 16 vCPUs (AMD EPYC).", "optB88-vdW single point on a slab in our DFT code, with a search for lower electronic states, 2 runs (64 to 69 atoms): 51 to 86 s each on 16 vCPUs (AMD EPYC).", "RPBE single point on a slab in our DFT code, with a search for lower electronic states, 2 runs (64 to 69 atoms): 42 to 162 s each on 16 vCPUs (AMD EPYC, Intel Xeon).", "searches for saddles and their ends with a learned potential, and not DFT (69 atoms): 16 s on one shared H100.", "rev-vdW-DF2 force constants of an adsorbate by finite differences in our DFT code (69 atoms): 478 s on 16 vCPUs (Intel Xeon)."]}